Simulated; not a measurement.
{"material": "amorphous In₆₈Mg₁₈Al₁₄ oxide", "nominal_atomic_percent": {"Al": 5.81, "In": 28.22, "Mg": 7.47, "O": 58.51}, "how_its_cells_were_made": "The learned potential PET-MAD-S 1.6 cooled 6 melts of about 100 atoms (starting temperature 3000 to 3500 K) at 67 to 200 K/ps, with its pressure corrected to DFT's, to 45% of their starting temperature, and then to 300 K in a few ps. VASP, in r²SCAN+rVV10 without spin, then relaxed each glass's atoms and volume at 0 K. Springs kept the hot anions from pairing. So fast a quench leaves more disorder than a real glass has, and the composition may really crystallise or unmix.", "cell": "Number 4 of 6. One cell's values scatter about the glass's.", "atoms_in_the_cell": {"Al": 5, "In": 29, "Mg": 8, "O": 59}, "structure": {"method": "A learned potential's quench, last relaxed in r²SCAN+rVV10 by our DFT code.", "cubic_cell_side_angstrom": 10.987, "positions_angstrom": {"Al": [[10.91, 6.09, 7.17], [0.77, 5.34, 4.34], [2.3, 10.68, 5.16], [6.14, 9.68, 1.06], [3.89, 7.67, 0.63]], "In": [[4.97, 4.61, 10.27], [4.52, 8.89, 3.76], [10.72, 3.27, 9.23], [5.65, 10.03, 6.86], [8.04, 1.57, 6.43], [7.82, 4.91, 7.65], [5.44, 1.02, 4.05], [3.72, 10.01, 9.49], [2.39, 5.07, 8.27], [7.0, 6.88, 4.54], [5.06, 2.45, 7.86], [8.68, 3.65, 3.6], [2.45, 8.04, 6.83], [0.1, 10.84, 7.47], [9.94, 6.08, 1.92], [0.62, 0.18, 10.78], [8.15, 1.02, 1.9], [3.46, 6.07, 4.42], [6.95, 0.43, 9.73], [9.4, 9.04, 1.65], [10.67, 0.62, 4.15], [2.02, 5.07, 1.01], [2.77, 2.84, 3.6], [10.47, 8.29, 4.91], [5.17, 6.61, 7.73], [0.58, 7.99, 10.16], [6.01, 4.0, 4.99], [8.67, 8.3, 8.14], [7.43, 7.0, 10.76]], "Mg": [[1.51, 8.59, 2.6], [8.01, 3.71, 10.97], [10.81, 2.92, 1.45], [4.14, 1.31, 0.66], [5.57, 5.39, 2.2], [2.52, 2.29, 9.41], [1.45, 2.78, 6.51], [7.51, 9.76, 4.29]], "O": [[0.26, 9.86, 9.26], [0.57, 6.6, 5.6], [5.12, 2.35, 5.72], [2.79, 8.11, 4.75], [7.12, 5.03, 3.48], [4.35, 2.67, 10.23], [7.32, 9.91, 8.29], [3.89, 6.06, 9.3], [10.03, 9.16, 6.75], [7.37, 1.88, 0.22], [4.29, 8.62, 7.83], [6.88, 0.18, 5.47], [3.95, 5.88, 0.96], [0.8, 1.71, 8.25], [5.24, 10.75, 10.96], [6.01, 8.64, 5.34], [8.24, 7.29, 1.65], [1.61, 4.02, 10.05], [9.3, 4.17, 1.38], [6.62, 5.09, 0.42], [1.76, 4.06, 5.0], [4.37, 4.32, 3.62], [1.82, 5.97, 3.06], [8.51, 8.15, 4.45], [9.34, 7.87, 10.09], [2.61, 0.6, 10.48], [1.95, 10.1, 6.78], [10.01, 1.07, 6.07], [5.19, 6.9, 3.42], [4.04, 1.53, 2.59], [3.06, 3.13, 7.69], [10.72, 7.81, 2.89], [0.43, 4.42, 7.46], [10.47, 1.86, 10.87], [7.82, 10.15, 0.63], [4.76, 0.36, 8.24], [9.23, 6.42, 7.19], [4.03, 10.64, 4.91], [1.08, 7.0, 8.22], [10.16, 5.06, 3.8], [5.64, 8.1, 0.44], [1.69, 1.37, 4.95], [3.37, 8.65, 2.01], [7.12, 2.15, 3.36], [2.77, 8.38, 10.4], [0.51, 6.38, 0.5], [9.04, 10.52, 3.17], [1.65, 3.24, 1.89], [6.09, 10.09, 2.79], [8.06, 3.57, 5.81], [3.4, 6.1, 6.57], [6.35, 5.75, 6.16], [7.15, 1.86, 8.23], [9.92, 2.03, 2.9], [0.95, 9.94, 4.16], [5.87, 4.36, 8.33], [7.03, 6.9, 8.71], [0.37, 9.54, 1.03], [8.9, 4.17, 9.29]]}}, "density": {"method": "The volume that VASP's r²SCAN+rVV10 gave after the learned potential's quench.", "known_error": "It was 4% from the measured density (root mean square) in 45 oxide glasses and dense films.", "g_per_cm3": 5.76}, "thermal_conductivity": {"method": "Calculated by the harmonic theory of Allen and Feldman, in r²SCAN+rVV10 without spin, by our plane-wave PAW DFT code. That relaxed the cell's atoms again at its volume, to 0.003 eV/Å, and found its force constants by perturbation theory, at 500 eV and Γ. They were interpolated to 4×4×4 wavevectors, with the long-ranged forces of the Born charges. A mode's diffusivity sums its couplings to the others by the heat flux, and we gave that sum's delta function a Gaussian's standard deviation of 1.1 meV, which is four spacings of the lower half of the modes. The modes have Bose–Einstein statistics, and the structure is frozen at every temperature. Anharmonicity, the long free paths of sound waves, any electrons' heat and a film's interfaces are left out.", "known_error": "It usually reads low, and it failed its check on films. For about 55 bulk oxide glasses at room temperature, it gave a median 0.8 of the measured value, and 0.65 to 1.1 for eight in ten. About a quarter of those were measured as diffusivities, which we multiplied by our own heat capacities. For 19 oxide and nitride films the median was 0.8 too, but that range was 0.5 to 1.6, and it predicted the changes between one laboratory's films no better than assuming none. In–Zn and In–Ga–Zn oxides read 0.45 to 0.75, and no oxide of Hf or Zr could be checked. Other temperatures are nearly unchecked, and the cold values can be much lower still, as Si₃N₄'s was at 100 K.", "at_300_k_w_per_m_k": 0.73, "along_x_y_and_z_at_300_k_w_per_m_k": [0.703, 0.776, 0.712], "by_temperature_w_per_m_k": {"100 K": 0.404, "150 K": 0.533, "200 K": 0.624, "250 K": 0.686, "300 K": 0.73, "400 K": 0.783, "500 K": 0.812, "600 K": 0.829}}, "dielectric_response": {"method": "Perturbation theory in r²SCAN+rVV10 by our DFT code, on a shifted 2×2×2 mesh, with the ions' part from the harmonic modes at Γ. One soft mode can dominate that part in a cell.", "known_error": "These weren't themselves checked against measurements. In 356 oxide cells both constants were a median 2% above those of a method in VASP, whose static constant erred by about 25% against measured oxides. That one was 1.6 to 1.8 times too high for five of nine films with much La or Zr, and only 0.4 to 0.6 of the four highest measured constants, those of Nb₂O₅, SrTa₂O₆, LaLuO₃ and a bismuth borate.", "electronic_dielectric_constant": 3.94, "static_dielectric_constant": 13.8, "mean_born_charges_e": {"Al": 2.68, "In": 3.14, "Mg": 2.04, "O": -2.05}}, "notes_on_the_results": {"remarks": ["1 of the 6 melts showed Bragg peaks at first, and ended amorphous only when cooled again, faster."]}, "run_times": ["r²SCAN+rVV10 relaxation, perturbation theory with a field and Allen–Feldman sums in our DFT code (101 atoms): 605 s on 16 vCPUs (AMD EPYC)."]}